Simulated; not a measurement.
{"material": "P6₄22 TaSi₂(0001) on Pnma Co₂Si(101)", "family": "joints between two conductors", "design": {"substrate": "Co2Si", "film": "TaSi2", "fit": 1}, "method": "One abrupt interface between two stoichiometric slabs in vacuum, at 0 K, with the film strained to the substrate. Indices are on the axes of each space group's standard setting. Each crystal was relaxed beforehand in r²SCAN+rVV10 in VASP. The learned potential PET-MAD ranked its faces and endings, and with D3 chose the arrangement, and but for magnetic metals and some other magnets set the film's thinning and inner displacements and each slab's far face, which DFT holds as they are. r²SCAN+rVV10 in our DFT code (PAW, 480 eV, dipole correction) relaxed up to 6 Å on each side of the interface, and the same atoms of each slab alone, for up to three pairs of endings. The values are those of the pair with the highest work of separation less the cost of its two cuts, which is the potential's less what the bare slabs gain in DFT.", "check_against_measurements": {"summary": "The works were compared with published values for 30 pairs. The 6 pairs of solid elements, whose values rest on estimated surface energies, were 0.27 J/m² off (root mean square), but the 24 of a metal on a carbide, nitride or boride, mostly measured as liquid drops and then raised by 28% (the median by which the solid metals' calculated surface energies exceed their liquids' measured surface tensions), were 1.3 J/m² too high on average, and their differences hardly beat predicting none (1.15 against 1.26 J/m²). The work functions of 41 faces, nearly all of elements, were 0.31 eV off, and 0.11 eV too low on average. Works between other compounds, and the distance, are unchecked. About a fifth of the library was added after this comparison: most of its magnets, ordered alloys and semimetals, every crystal of over 24 atoms, and those with Pr, Nd or a noble gas.", "properties": {"work of separation": {"bar": "missed, with an error in a change of 1.18 J/m², against a bar of 0.45 and 1.44 for predicting no change", "least_change_taken_as_resolved": "1.45 J/m²"}, "contact potential": {"bar": "missed, with an error in a change of 0.41 eV, against a bar of 0.30 and 0.82 for predicting no change", "least_change_taken_as_resolved": "0.45 eV"}}}, "warnings": ["Co₂Si is taken to have no magnetic order, and so has no spin here, whether or not r²SCAN would give it a moment.", "Nothing tests how far the two crystals would react in time, or whether this interface could be grown. Other faces, endings or oxygen contents can give very different values."], "substrate": {"formula": "Co2Si", "space_group": "Pnma", "lattice_lengths_A": [4.798, 3.659, 6.982], "face": "(101)", "cells_in_the_ending": 1, "outer_planes_before_relaxing": "Co, Co₂Si at 0.5 Å, Co at 0.9 Å, Si at 1.2 Å", "on_the_relaxed_bare_face": "each element's outermost atom lies at a depth of 0.0 Å for Co and 0.1 Å for Si", "bare_work_function_eV": 4.97}, "film": {"formula": "TaSi2", "space_group": "P6_422", "lattice_lengths_A": [4.767, 4.767, 6.553], "face": "(0001)", "cells_in_the_ending": 1, "outer_planes_before_relaxing": "TaSi₂, TaSi₂ at 2.2 Å", "on_the_relaxed_bare_face": "each element's outermost atom lies at a depth of 0.0 Å for Si and 0.2 Å for Ta", "note": "The lattice lengths are the unstrained crystal's, and the bare levels the strained film's.", "bare_work_function_eV": 4.42}, "fit": "6 cells of TaSi₂(0001) on 4 of Co₂Si(101), with [1-100] along [10-1], in 124.0 Å² and 252 atoms; the film is strained by +2.6% and +2.4% in the plane and −0.8% along its normal", "values": {"work_of_separation_J_per_m2": 4.88, "shortest_distance_across_A": 2.18, "contact_potential_eV": -0.55}, "standard_errors": {}, "definitions": {"work_of_separation_J_per_m2": "The energy to part the interface into two relaxed slabs, with the film still strained.", "shortest_distance_across_A": "The shortest distance between an atom of the substrate and one of the film.", "contact_potential_eV": "The film's work function less the substrate's, on the bare faces that join."}, "search": ["the learned potential PET-MAD, with D3's dispersion, relaxed 30 placings of 3 pairs of endings, and has a work of separation of 5.07 J/m² for this one", "Co₂Si ends, before relaxing and in one cell of its face, in Co, Co₂Si at 0.5 Å, Co at 0.9 Å, Si at 1.2 Å", "TaSi₂ ends, before relaxing and in one cell of its face, in TaSi₂, TaSi₂ at 2.2 Å", "TaSi₂ is chiral, and the search may have laid it in either hand"], "other_endings": ["in the same DFT with Co₂Si ending in Si, Co at 0.3 Å, Co₂Si at 0.7 Å, Co at 1.2 Å, which ranks 0.31 J/m² behind: contact potential −0.49 eV and work of separation 4.48 J/m², with a bare work function of 4.91 eV for Co₂Si and Si–Co nearest across (its joined cell's furthest atom, of Si, moved 0.67 Å)", "in the same DFT with Co₂Si ending in Co₂Si, Co at 0.5 Å, Si at 0.8 Å, Si at 1.6 Å, which ranks 0.65 J/m² behind: contact potential −0.30 eV and work of separation 4.40 J/m², with a bare work function of 4.72 eV for Co₂Si and Si–Co nearest across (its joined cell's furthest atom, of Co, moved 0.48 Å)"], "bonding": "shortest distance across 2.18 Å (Si–Co, the film's atom first); contacts within 1.17 times their covalent radii and 0.7 Å of both atoms' shortest: Si–Co 20.2 per nm² at 2.18–2.69 Å, Si–Si 2.4 per nm² at 2.36–2.59 Å, Ta–Co 12.9 per nm² at 2.41–3.03 Å, Ta–Si 5.6 per nm² at 2.58–2.96 Å", "structure": {"cell_A": [[0.0, 8.472, 0.0], [-14.637, 0.0, 0.0], [0.0, 0.0, 38.4]], "symbols": "Co Si Co Co Co Si Si Co Co Co Si Co Co Si Co Co Co Si Si Co Co Co Si Co Co Si Co Co Co Si Si Co Co Co Si Co Co Si Co Co Co Si Si Co Co Co Si Co Co Si Co Co Co Si Si Co Co Co Si Co Co Si Co Co Co Si Si Co Co Co Si Co Co Si Co Co Co Si Si Co Co Co Si Co Co Si Co Co Co Si Si Co Co Co Si Co Co Si Co Co Co Si Si Co Co Co Si Co Co Si Co Co Co Si Si Co Co Co Si Co Co Si Co Co Co Si Si Co Co Co Si Co Co Si Co Co Co Si Si Co Co Co Si Co Ta Si Si Ta Si Si Ta Si Si Ta Si Si Ta Si Si Ta Si Si Ta Si Si Ta Si Si Ta Si Si Ta Si Si Ta Si Si Ta Si Si Ta Si Si Ta Si Si Ta Si Si Ta Si Si Ta Si Si Ta Si Si Ta Si Si Ta Si Si Ta Si Si Ta Si Si Ta Si Si Ta Si Si Ta Si Si Ta Si Si Ta Si Si Ta Si Si Ta Si Si Ta Si Si Ta Si Si Ta Si Si Ta Si Si Ta Si Si Ta Si Si Ta Si Si", "substrate_atoms": 144, "positions_from_the_learned_potential_A": [[-10.06, 1.48, 7.66], [-8.23, 5.41, 7.86], [-10.06, 6.7, 7.98], [-8.23, 0.11, 8.04], [-10.06, 4.08, 8.22], [-8.23, 2.57, 8.38], [-10.06, 0.01, 9.39], [-8.23, 6.84, 9.71], [-10.06, 2.36, 9.94], [-8.23, 4.2, 9.99], [-10.06, 5.53, 10.14], [-8.23, 0.71, 10.52], [-10.06, 7.47, 11.39], [-8.23, 2.67, 11.7], [-10.06, 3.98, 11.84], [-8.23, 5.8, 11.9], [-10.06, 1.37, 12.19], [-8.23, 8.1, 12.53], [-10.06, 5.75, 13.31], [-8.24, 4.09, 13.6], [-10.06, 8.09, 13.81], [-8.23, 1.48, 13.89], [-10.06, 2.84, 14.08], [-8.21, 6.42, 14.42], [-10.04, 4.78, 15.47], [-8.19, 8.39, 15.54], [-10.05, 1.14, 15.68], [-8.22, 3.06, 15.74], [-10.05, 7.14, 15.9], [-8.23, 5.77, 16.59], [-10.06, 2.85, 16.91], [-8.34, 1.64, 17.98], [-10.08, 6.17, 18.04], [-7.97, 7.6, 18.26], [-10.08, 0.04, 17.62], [-8.78, 4.16, 18.04], [-6.4, 1.48, 7.66], [-4.57, 5.41, 7.86], [-6.4, 6.7, 7.98], [-4.57, 0.11, 8.04], [-6.4, 4.08, 8.22], [-4.57, 2.57, 8.38], [-6.4, 0.01, 9.39], [-4.57, 6.84, 9.71], [-6.4, 2.36, 9.94], [-4.58, 4.2, 9.99], [-6.4, 5.53, 10.14], [-4.57, 0.71, 10.52], [-6.4, 7.47, 11.39], [-4.57, 2.67, 11.7], [-6.4, 3.98, 11.84], [-4.57, 5.8, 11.9], [-6.4, 1.37, 12.19], [-4.57, 8.1, 12.53], [-6.4, 5.78, 13.27], [-4.57, 4.06, 13.65], [-6.39, 8.11, 13.92], [-4.59, 1.45, 13.97], [-6.4, 2.82, 14.08], [-4.6, 6.39, 14.47], [-6.48, 4.77, 15.35], [-4.57, 8.39, 15.64], [-6.46, 1.28, 15.82], [-4.66, 3.01, 15.94], [-6.4, 7.14, 16.19], [-4.63, 5.27, 16.51], [-6.64, 3.19, 17.29], [-4.07, 1.32, 18.2], [-6.53, 5.5, 18.15], [-4.55, 7.09, 17.84], [-6.16, 0.36, 17.77], [-4.76, 3.72, 18.35], [-2.74, 1.48, 7.66], [-0.91, 5.41, 7.86], [-2.74, 6.7, 7.98], [-0.91, 0.11, 8.04], [-2.74, 4.08, 8.22], [-0.91, 2.57, 8.38], [-2.74, 0.01, 9.39], [-0.91, 6.84, 9.71], [-2.74, 2.36, 9.94], [-0.92, 4.2, 9.99], [-2.74, 5.53, 10.14], [-0.91, 0.71, 10.52], [-2.74, 7.47, 11.39], [-0.91, 2.67, 11.7], [-2.74, 3.98, 11.84], [-0.92, 5.8, 11.9], [-2.74, 1.37, 12.19], [-0.91, 8.1, 12.53], [-2.75, 5.79, 13.3], [-0.93, 4.06, 13.64], [-2.75, 8.09, 13.89], [-0.91, 1.45, 13.96], [-2.75, 2.73, 14.11], [-0.89, 6.4, 14.46], [-2.76, 4.64, 15.33], [-0.93, 8.39, 15.65], [-2.77, 1.21, 15.85], [-0.86, 3.02, 15.9], [-2.74, 6.94, 15.97], [-0.87, 5.23, 16.47], [-2.74, 3.07, 17.25], [-1.25, 1.27, 17.93], [-2.73, 5.27, 17.87], [-0.86, 7.04, 17.79], [-2.7, 8.15, 17.71], [-0.71, 3.68, 18.36], [-13.72, 1.48, 7.66], [-11.89, 5.41, 7.86], [-13.72, 6.7, 7.98], [-11.89, 0.11, 8.04], [-13.72, 4.08, 8.22], [-11.89, 2.57, 8.38], [-13.72, 0.01, 9.39], [-11.89, 6.84, 9.71], [-13.72, 2.36, 9.94], [-11.89, 4.2, 9.99], [-13.72, 5.53, 10.14], [-11.89, 0.71, 10.52], [-13.72, 7.47, 11.39], [-11.89, 2.67, 11.7], [-13.72, 3.98, 11.84], [-11.89, 5.8, 11.9], [-13.72, 1.37, 12.19], [-11.89, 8.1, 12.53], [-13.72, 5.79, 13.26], [-11.88, 4.1, 13.59], [-13.73, 8.11, 13.91], [-11.9, 1.48, 13.9], [-13.73, 2.82, 14.05], [-11.9, 6.44, 14.4], [-13.65, 4.76, 15.32], [-11.93, 8.42, 15.58], [-13.72, 1.3, 15.79], [-11.9, 3.08, 15.72], [-13.69, 7.13, 16.13], [-11.87, 5.74, 16.54], [-13.52, 3.18, 17.24], [-11.87, 1.6, 17.72], [-13.58, 5.42, 17.99], [-12.16, 7.59, 18.28], [-13.9, 0.3, 17.72], [-11.33, 4.15, 18.05], [-0.29, 3.57, 30.62], [-12.44, 4.94, 30.73], [-2.77, 2.23, 30.74], [-1.51, 1.45, 28.56], [-1.51, 4.35, 28.56], [-13.71, 2.8, 28.55], [-2.73, 3.57, 26.41], [-0.35, 5.02, 26.41], [-0.24, 2.13, 26.41], [-0.29, 3.57, 24.25], [-12.43, 5.0, 24.25], [-2.8, 2.14, 24.28], [-1.52, 1.49, 22.14], [-1.51, 4.38, 22.1], [-13.75, 2.79, 22.12], [-2.73, 3.61, 19.98], [-0.36, 5.22, 19.87], [-0.28, 2.09, 19.9], [-5.17, 3.57, 30.62], [-2.68, 4.94, 30.73], [-7.65, 2.23, 30.74], [-6.39, 1.45, 28.56], [-6.39, 4.35, 28.56], [-3.95, 2.8, 28.55], [-7.61, 3.57, 26.41], [-5.22, 5.02, 26.41], [-5.12, 2.13, 26.41], [-5.17, 3.58, 24.26], [-2.67, 5.02, 24.26], [-7.68, 2.13, 24.24], [-6.39, 1.45, 22.07], [-6.35, 4.35, 22.11], [-3.94, 2.84, 22.12], [-7.49, 3.5, 19.99], [-5.18, 5.11, 19.97], [-5.09, 2.2, 19.98], [-2.73, 7.81, 30.62], [-0.24, 0.7, 30.73], [-5.21, 6.47, 30.74], [-3.95, 5.69, 28.56], [-3.95, 0.11, 28.56], [-1.51, 7.03, 28.55], [-5.17, 7.81, 26.41], [-2.78, 0.78, 26.41], [-2.68, 6.37, 26.41], [-2.73, 7.82, 24.26], [-0.22, 0.77, 24.26], [-5.22, 6.37, 24.26], [-3.94, 5.73, 22.1], [-3.93, 0.13, 22.13], [-1.51, 7.03, 22.1], [-5.19, 7.85, 20.05], [-2.7, 0.76, 19.98], [-2.78, 6.51, 19.79], [-10.04, 3.57, 30.62], [-7.56, 4.94, 30.73], [-12.53, 2.23, 30.74], [-11.27, 1.45, 28.56], [-11.27, 4.35, 28.56], [-8.83, 2.8, 28.55], [-12.49, 3.57, 26.41], [-10.1, 5.02, 26.41], [-10.0, 2.13, 26.41], [-10.04, 3.57, 24.23], [-7.55, 5.01, 24.27], [-12.52, 2.12, 24.23], [-11.23, 1.44, 21.99], [-11.29, 4.29, 22.05], [-8.85, 2.79, 22.05], [-12.63, 3.47, 19.95], [-10.01, 4.85, 19.91], [-10.16, 2.2, 19.49], [-7.6, 7.81, 30.62], [-5.12, 0.7, 30.73], [-10.09, 6.47, 30.74], [-8.83, 5.69, 28.56], [-8.83, 0.11, 28.56], [-6.39, 7.03, 28.55], [-10.05, 7.81, 26.41], [-7.66, 0.78, 26.41], [-7.56, 6.37, 26.41], [-7.62, 7.81, 24.26], [-5.13, 0.79, 24.26], [-10.11, 6.36, 24.26], [-8.85, 5.65, 22.11], [-8.82, 0.12, 22.11], [-6.43, 7.02, 22.11], [-10.07, 7.72, 20.06], [-7.65, 0.67, 19.93], [-7.61, 6.29, 19.98], [-12.48, 7.81, 30.62], [-10.0, 0.7, 30.73], [-0.33, 6.47, 30.74], [-13.71, 5.69, 28.56], [-13.71, 0.11, 28.56], [-11.27, 7.03, 28.55], [-0.29, 7.81, 26.41], [-12.54, 0.78, 26.41], [-12.44, 6.37, 26.41], [-12.48, 7.8, 24.25], [-10.02, 0.79, 24.24], [-0.35, 6.38, 24.26], [-13.72, 5.67, 22.12], [-13.67, 0.09, 22.1], [-11.3, 6.95, 22.12], [-0.32, 7.88, 20.02], [-12.56, 0.76, 19.86], [-12.42, 6.15, 19.9]], "relaxed_positions_A": [[-10.06, 1.48, 7.66], [-8.23, 5.41, 7.86], [-10.06, 6.7, 7.98], [-8.23, 0.11, 8.04], [-10.06, 4.08, 8.22], [-8.23, 2.57, 8.38], [-10.06, 0.01, 9.39], [-8.23, 6.84, 9.71], [-10.06, 2.36, 9.94], [-8.23, 4.2, 9.99], [-10.06, 5.53, 10.14], [-8.23, 0.71, 10.52], [-10.06, 7.47, 11.39], [-8.23, 2.67, 11.7], [-10.06, 3.98, 11.84], [-8.23, 5.8, 11.9], [-10.06, 1.37, 12.19], [-8.23, 8.1, 12.53], [-10.05, 5.75, 13.32], [-8.24, 4.09, 13.61], [-10.06, 8.1, 13.81], [-8.23, 1.49, 13.89], [-10.06, 2.84, 14.1], [-8.2, 6.43, 14.41], [-10.03, 4.81, 15.47], [-8.2, 8.4, 15.57], [-10.04, 1.16, 15.71], [-8.22, 3.07, 15.76], [-10.07, 7.15, 15.88], [-8.23, 5.78, 16.61], [-10.06, 2.86, 16.96], [-8.35, 1.63, 18.0], [-10.06, 6.14, 18.03], [-7.94, 7.58, 18.28], [-10.08, -0.01, 17.63], [-8.73, 4.15, 18.03], [-6.4, 1.48, 7.66], [-4.57, 5.41, 7.86], [-6.4, 6.7, 7.98], [-4.57, 0.11, 8.04], [-6.4, 4.08, 8.22], [-4.57, 2.57, 8.38], [-6.4, 0.01, 9.39], [-4.57, 6.84, 9.71], [-6.4, 2.36, 9.94], [-4.58, 4.2, 9.99], [-6.4, 5.53, 10.14], [-4.57, 0.71, 10.52], [-6.4, 7.47, 11.39], [-4.57, 2.67, 11.7], [-6.4, 3.98, 11.84], [-4.57, 5.8, 11.9], [-6.4, 1.37, 12.19], [-4.57, 8.1, 12.53], [-6.39, 5.78, 13.28], [-4.56, 4.07, 13.64], [-6.39, 8.11, 13.92], [-4.59, 1.45, 13.97], [-6.4, 2.82, 14.08], [-4.6, 6.41, 14.51], [-6.49, 4.78, 15.36], [-4.59, 8.44, 15.7], [-6.48, 1.3, 15.81], [-4.67, 3.02, 15.95], [-6.45, 7.14, 16.18], [-4.64, 5.24, 16.55], [-6.63, 3.19, 17.31], [-4.02, 1.2, 18.24], [-6.49, 5.49, 18.21], [-4.64, 7.12, 17.74], [-6.16, 0.41, 17.79], [-4.74, 3.65, 18.38], [-2.74, 1.48, 7.66], [-0.91, 5.41, 7.86], [-2.74, 6.7, 7.98], [-0.91, 0.11, 8.04], [-2.74, 4.08, 8.22], [-0.91, 2.57, 8.38], [-2.74, 0.01, 9.39], [-0.91, 6.84, 9.71], [-2.74, 2.36, 9.94], [-0.92, 4.2, 9.99], [-2.74, 5.53, 10.14], [-0.91, 0.71, 10.52], [-2.74, 7.47, 11.39], [-0.91, 2.67, 11.7], [-2.74, 3.98, 11.84], [-0.92, 5.8, 11.9], [-2.74, 1.37, 12.19], [-0.91, 8.1, 12.53], [-2.74, 5.79, 13.33], [-0.93, 4.07, 13.65], [-2.74, 8.09, 13.92], [-0.9, 1.46, 13.95], [-2.75, 2.74, 14.15], [-0.89, 6.41, 14.57], [-2.77, 4.68, 15.36], [-0.92, 8.46, 15.67], [-2.77, 1.23, 15.86], [-0.85, 2.97, 15.94], [-2.79, 7.01, 16.04], [-0.88, 5.12, 16.53], [-2.74, 3.04, 17.3], [-1.31, 1.18, 17.95], [-2.74, 5.33, 17.93], [-0.8, 7.06, 17.51], [-2.67, 7.86, 18.14], [-0.71, 3.61, 18.41], [-13.72, 1.48, 7.66], [-11.89, 5.41, 7.86], [-13.72, 6.7, 7.98], [-11.89, 0.11, 8.04], [-13.72, 4.08, 8.22], [-11.89, 2.57, 8.38], [-13.72, 0.01, 9.39], [-11.89, 6.84, 9.71], [-13.72, 2.36, 9.94], [-11.89, 4.2, 9.99], [-13.72, 5.53, 10.14], [-11.89, 0.71, 10.52], [-13.72, 7.47, 11.39], [-11.89, 2.67, 11.7], [-13.72, 3.98, 11.84], [-11.89, 5.8, 11.9], [-13.72, 1.37, 12.19], [-11.89, 8.1, 12.53], [-13.75, 5.79, 13.29], [-11.88, 4.1, 13.6], [-13.74, 8.11, 13.91], [-11.89, 1.49, 13.89], [-13.73, 2.82, 14.05], [-11.91, 6.44, 14.39], [-13.63, 4.76, 15.34], [-11.9, 8.46, 15.6], [-13.67, 1.33, 15.78], [-11.87, 3.1, 15.74], [-13.58, 7.14, 16.12], [-11.85, 5.71, 16.58], [-13.49, 3.19, 17.27], [-11.85, 1.58, 17.76], [-13.63, 5.45, 18.01], [-12.18, 7.58, 18.32], [-13.91, 0.31, 17.73], [-11.35, 4.11, 18.12], [-0.31, 3.5, 30.72], [-12.46, 4.86, 30.83], [-2.79, 2.16, 30.84], [-1.53, 1.38, 28.66], [-1.53, 4.27, 28.66], [-13.72, 2.72, 28.65], [-2.75, 3.5, 26.51], [-0.36, 4.94, 26.51], [-0.26, 2.06, 26.51], [-0.31, 3.5, 24.34], [-12.42, 4.93, 24.34], [-2.83, 2.05, 24.35], [-1.53, 1.39, 22.21], [-1.53, 4.3, 22.17], [-13.76, 2.69, 22.19], [-2.73, 3.51, 20.02], [-0.33, 5.08, 19.97], [-0.3, 1.98, 19.92], [-5.18, 3.5, 30.72], [-2.7, 4.86, 30.83], [-7.67, 2.16, 30.84], [-6.41, 1.38, 28.66], [-6.41, 4.27, 28.66], [-3.97, 2.72, 28.65], [-7.63, 3.5, 26.51], [-5.24, 4.94, 26.51], [-5.14, 2.06, 26.51], [-5.19, 3.51, 24.34], [-2.67, 4.95, 24.34], [-7.7, 2.05, 24.31], [-6.4, 1.39, 22.12], [-6.39, 4.3, 22.17], [-3.94, 2.74, 22.17], [-7.5, 3.47, 20.01], [-5.18, 5.0, 20.03], [-5.11, 2.12, 19.99], [-2.74, 7.74, 30.72], [-0.26, 0.63, 30.83], [-5.23, 6.39, 30.84], [-3.97, 5.62, 28.66], [-3.97, 0.04, 28.66], [-1.53, 6.96, 28.65], [-5.19, 7.73, 26.51], [-2.8, 0.71, 26.51], [-2.7, 6.3, 26.51], [-2.75, 7.74, 24.35], [-0.22, 0.7, 24.34], [-5.27, 6.29, 24.35], [-3.97, 5.67, 22.19], [-3.97, 0.05, 22.17], [-1.49, 6.98, 22.2], [-5.23, 7.76, 20.03], [-2.71, 0.75, 20.06], [-2.66, 6.26, 20.03], [-10.06, 3.5, 30.72], [-7.58, 4.86, 30.83], [-12.55, 2.16, 30.84], [-11.29, 1.38, 28.66], [-11.29, 4.27, 28.66], [-8.85, 2.72, 28.65], [-12.51, 3.5, 26.51], [-10.12, 4.94, 26.51], [-10.02, 2.06, 26.51], [-10.05, 3.5, 24.32], [-7.56, 4.94, 24.34], [-12.54, 2.05, 24.31], [-11.27, 1.36, 22.07], [-11.31, 4.25, 22.11], [-8.84, 2.71, 22.11], [-12.69, 3.43, 20.01], [-10.0, 4.85, 19.92], [-10.15, 2.21, 19.59], [-7.62, 7.74, 30.72], [-5.14, 0.63, 30.83], [-10.11, 6.39, 30.84], [-8.85, 5.62, 28.66], [-8.85, 0.04, 28.66], [-6.41, 6.96, 28.65], [-10.07, 7.73, 26.51], [-7.68, 0.71, 26.51], [-7.58, 6.3, 26.51], [-7.64, 7.74, 24.33], [-5.13, 0.72, 24.33], [-10.14, 6.28, 24.34], [-8.86, 5.59, 22.18], [-8.85, 0.07, 22.16], [-6.43, 6.95, 22.16], [-10.08, 7.68, 20.09], [-7.68, 0.63, 19.97], [-7.65, 6.26, 20.01], [-12.5, 7.74, 30.72], [-10.02, 0.63, 30.83], [-0.35, 6.39, 30.84], [-13.73, 5.62, 28.66], [-13.73, 0.04, 28.66], [-11.28, 6.96, 28.65], [-0.31, 7.73, 26.51], [-12.56, 0.71, 26.51], [-12.46, 6.3, 26.51], [-12.51, 7.73, 24.34], [-10.03, 0.72, 24.32], [-0.37, 6.29, 24.35], [-13.72, 5.58, 22.2], [-13.72, 0.02, 22.13], [-11.31, 6.89, 22.17], [-0.35, 7.74, 19.97], [-12.55, 0.72, 19.89], [-12.45, 6.14, 19.94]], "largest_force_eV_per_A": 0.082}, "notes_on_the_results": {"warnings": ["Co₂Si relaxed to a volume 6% under that of the measured structure from which it started."]}, "run_times": ["structure search with the learned potential PET-MAD and D3 (252 atoms): 863 s on 16 vCPUs (AMD EPYC).", "r²SCAN+rVV10 relaxation of a slab in our DFT code, 7 runs (108 to 252 atoms): 163 to 1,658 s each on 16 vCPUs (AMD EPYC, Intel Xeon).", "r²SCAN+rVV10 single point of a slab in our DFT code, 7 runs (108 to 252 atoms): 104 to 684 s each on 16 vCPUs (AMD EPYC, Intel Xeon)."]}